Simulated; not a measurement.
{"formula": "Ba3SrCa2Mo2O12", "space_group": "P-4m2", "property": "Bader charges", "method": {"name": "r²SCAN, with Bader's analysis of the density", "program": "our DFT code", "known_error": "In our tests on over 100 crystals, our DFT code's and VASP's mean charges of an element differed by 0.01 e in the median, and by about 0.3 e at most, in perchlorates, where our DFT code's match a calculation with all the electrons."}, "notes": ["A Bader charge is not an oxidation state: in a salt it's usually smaller, and in an alloy it also counts how the atoms share the space.", "Our own script averages the atoms' charges, and gives any maximum of the density on a bond between two like atoms of a non-metal or metalloid to those atoms.", "The remaining notes are on the crystal's structure and ground state.", "The gap in r²SCAN is typically 20 to 30% too narrow, by our tests."], "values": {"mean_charges_e": {"Ba": 1.6, "Sr": 1.67, "Ca": 1.56, "Mo": 2.89, "O": -1.28}, "mean_basin_volumes_Å3": {"Ba": 23.0, "Sr": 18.1, "Ca": 10.6, "Mo": 8.2, "O": 13.9}}, "structure": {"cell": {"a": 5.909, "c": 8.354}, "sites": [["Ba", "1a", 0, 0, 0], ["Ba", "1b", 0.5, 0.5, 0], ["Ba", "1c", 0.5, 0.5, 0.5], ["Sr", "1d", 0, 0, 0.5], ["Ca", "2g", 0, 0.5, 0.2493], ["Mo", "2g", 0, 0.5, 0.7463], ["O", "2g", 0, 0.5, 0.5184], ["O", "2g", 0, 0.5, 0.9771], ["O", "8l", 0.2281, 0.2693, 0.7462]], "relaxed_in": "r²SCAN", "starting_structure": "a calculated one from the Materials Project"}, "ground_state": {"method": "r²SCAN", "program": "our DFT code", "energy_above_hull_meV_per_atom": 18, "magnetic_order": "none"}, "run_times": {"this_property": ["Our DFT code, r²SCAN single point with Bader charges (20 atoms, 150 k-points): 36 s on 4 vCPUs (AMD EPYC)."]}}